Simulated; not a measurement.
{"formula": "Sc2O3", "space_group": "Ia-3", "property": "band gap", "method": {"name": "HSE06, without phonons or spin–orbit coupling, but for the values that name the coupling", "program": "our DFT code"}, "caution": "The crystal's structure or ground state is in some doubt; see the notes after the results.", "values": {"band_gap_eV": 5.69, "gap_type": "direct", "valence_top_at": "Γ", "conduction_bottom_at": "Γ", "least_direct_gap_eV": 5.69, "band_gap_with_spin_orbit_eV": 5.68}, "measured": ["Measured: band gap 5.7 eV.", "Measured: band gap 5.9 eV (single crystal).", "Measured: band gap 6.0 eV (cubic)."], "structure": {"cell": {"a": 9.836}, "sites": [["Sc", "8a", 0, 0, 0], ["Sc", "24d", 0.2859, 0, 0.25], ["O", "48e", 0.0955, 0.1415, 0.6311]], "relaxed_in": "r²SCAN", "starting_structure": "a measured one from the Crystallography Open Database"}, "ground_state": {"method": "r²SCAN", "program": "our DFT code", "energy_above_hull_meV_per_atom": 0, "band_gap_eV": 4.44, "magnetic_order": "none"}, "notes_on_the_results": {"notes": ["The gap with spin–orbit coupling is HSE06's, less the 0.01 eV that the coupling takes from the gap in r²SCAN on this structure.", "The remaining notes are on the crystal's structure and ground state.", "Only estimates put some other structures of this formula higher, so one may still be lower. They rest partly on a stored DFT result in ABINIT's r²SCAN, shifted by a fit to the scale of our DFT code's r²SCAN, and partly on a structure that a learned potential relaxed, and DFT didn't."], "on_the_method": {"known_error": "In our tests on crystals other than halides to which it gave 4 to 6 eV, HSE06 missed 14 measured band gaps by 0.4 eV on average, nearly always too narrow, and 28 edges of absorption by as much, either way."}}, "run_times": {"this_property": ["Our DFT code, HSE06 single point with band energies (40 atoms, 3×3×3 k-mesh, bands at 1 k-point): 2.2 min on 16 vCPUs (AMD EPYC).", "Our DFT code, r²SCAN+SOC single point with band energies (40 atoms, 3×3×3 k-mesh, with a search for the band edges): 9.2 min on 16 vCPUs (Intel Xeon).", "Together these used 3.0 vCPU-hours.", "Of these, the runs added for a study of the band edges with spin–orbit coupling used 2.4 vCPU-hours."]}}